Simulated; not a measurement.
{"formula": "ZrGa2Al3", "space_group": "C2/c", "property": "orbital make-up of the electronic states", "method": {"name": "r²SCAN, with Löwdin's projections of the states", "program": "our DFT code", "known_error": "In our tests on 61 crystals, our DFT code and VASP agreed within 0.05 eV on a centre and 1 point on a share nine times in ten, but another choice of orbitals often changes a share by 10 to 60% of itself, and typically moves a centre by 0.1 eV, or by 0.3 for an early metal's d and 0.7 for a metal's p."}, "notes": ["Our DFT code projects the states on free atoms' orbitals, made orthogonal by Löwdin's method, and our own script averages over energy, so counts and shares are approximate.", "A shell's centre is the mean energy of the middle 80% of its filled states, over all its element's atoms, and its marks are the means around their 10% and 90% points. Its count includes its share of the bonds, so a formally empty shell has one too.", "Energies are from the Fermi level, and states are counted down to −17 eV. A shell may have gaps between its marks, so its centre is a mean and needn't be a level. Weight in a distant band can pull a mark far out, and the centre too.", "Densities of states are of both spins, and are converged to about 5%, except beside narrow peaks and in dips. Those at the Fermi level are averaged over about 0.1 eV, so beside a steep edge they take in its tail.", "The rest of the states lies in shells that aren't named, such as most elements' outer s, or in no orbital, as between the atoms. Most metals' empty p shells aren't projected on, so their neighbours' counts and shares take in part of that weight."], "values": {"filled_shells": {"Zr 4d": {"electrons_per_atom": 3.4, "centre_eV": -2.35, "lower_mark_eV": -6.1, "upper_mark_eV": -0.5}, "Ga 4s": {"electrons_per_atom": 1.0, "centre_eV": -6.72, "lower_mark_eV": -10.1, "upper_mark_eV": -1.9}, "Ga 4p": {"electrons_per_atom": 2.2, "centre_eV": -3.89, "lower_mark_eV": -8.2, "upper_mark_eV": -1.0}, "Al 3p": {"electrons_per_atom": 2.0, "centre_eV": -4.2, "lower_mark_eV": -8.9, "upper_mark_eV": -0.9}}, "states_at_the_fermi_level_per_eV_per_atom": 0.34, "mean_states_per_eV_per_atom_in_ranges_from_the_fermi_level": {"−1.5 to 0 eV": 0.38, "−0.3 to 0 eV": 0.32, "0 to 0.3 eV": 0.3, "0 to 1.5 eV": 0.43}, "shares_at_the_fermi_level_percent": {"Zr 4d": 36, "Al 3p": 27, "Ga 4p": 18, "Ga 4s": 7, "the rest": 12}, "states_at_the_fermi_level_per_eV_per_atom_of_its_element": {"Zr 4d": 0.73, "Ga 4s": 0.066, "Ga 4p": 0.19, "Al 3p": 0.18}}, "structure": {"cell": {"a": 5.603, "b": 9.3, "c": 7.799, "beta": 90.47}, "sites": [["Zr", "4e", 0, 0.1313, 0.25], ["Ga", "8f", 0.244, 0.3752, 0.4177], ["Al", "4e", 0, 0.616, 0.25], ["Al", "8f", 0.2498, 0.3739, 0.0851]], "relaxed_in": "r²SCAN", "starting_structure": "a calculated one from the Alexandria database"}, "ground_state": {"method": "r²SCAN", "program": "our DFT code", "energy_above_hull_meV_per_atom": 86, "magnetic_order": "none"}, "notes_on_the_results": {"notes": ["Within 1.5 eV of the Fermi level the density of states, per eV and atom and averaged over about 0.1 eV, is highest (0.66) at the upper end of that range. Within 1.5 eV of the Fermi level it is lowest (0.24) at +0.30 eV."]}, "run_times": {"this_property": ["Our DFT code, r²SCAN single point with density of states (12 atoms, 320 k-points, 1,764-point k-mesh for the density of states): 38 s on 16 vCPUs (AMD EPYC)."]}}